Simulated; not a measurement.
{"formula": "RbNa(BH4)2", "space_group": "P3m1", "property": "band gap", "method": {"name": "HSE06, without phonons or spin–orbit coupling, but for the values that name the coupling", "program": "dft"}, "structure": {"cell": {"a": 4.809, "c": 7.234}, "sites": [["Rb", "1a", 0, 0, 0], ["Na", "1b", "1/3", "2/3", 0.4603], ["B", "1b", "1/3", "2/3", 0.8106], ["B", "1c", "2/3", "1/3", 0.3096], ["H", "1b", "1/3", "2/3", 0.9797], ["H", "1c", "2/3", "1/3", 0.1413], ["H", "3d", 0.4721, 0.5279, 0.7558], ["H", "3d", 0.8053, 0.1947, 0.3677]], "relaxed_in": "r²SCAN", "starting_structure": "a calculated one from the Alexandria database"}, "values": {"band_gap_eV": 7.47, "gap_type": "direct", "valence_top_at": "Γ", "conduction_bottom_at": "Γ", "least_direct_gap_eV": 7.47, "band_gap_with_spin_orbit_eV": 7.46}, "ground_state": {"method": "r²SCAN", "program": "dft", "energy_above_hull_meV_per_atom": 14, "band_gap_eV": 6.69, "magnetic_order": "none"}, "notes_on_the_results": {"notes": ["The gap with spin–orbit coupling is HSE06's, less the 0.01 eV that the coupling takes from the gap in r²SCAN on this structure."], "on_the_method": {"known_error": "In our tests on 19 crystals other than halides to which it gave over 6 eV, HSE06 missed the measured gap, mostly an edge of absorption, by 0.65 eV on average, and was usually too narrow."}}, "run_times": {"this_property": ["HSE06 single point with band energies (12 atoms, 36 k-points, bands at 3 k-points): 9 s on 16 vCPUs (Intel Xeon).", "r²SCAN+SOC single point with band energies (12 atoms, 72 k-points, with a search for the band edges over many further k-points): 9 s on 16 vCPUs (Intel Xeon).", "Together these used 4.8 vCPU-minutes.", "Of these, the runs added for a study of the band edges with spin–orbit coupling (methods run: r²SCAN+SOC) used 2.4 vCPU-minutes.", "A calculation may also rest on runs that weren't added for it."]}}